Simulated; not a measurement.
{"formula": "CsPu(PO4)2", "space_group": "P-3", "property": "magnetic ground state among collinear orders", "method": {"name": "r²SCAN", "program": "dft", "known_error": "On compounds of Ce, Yb and the actinides in our tests, it told rightly whether a magnet has a net moment or is an antiferromagnet in 29 of 41, and gave moments to 30 of 43 that have no magnetic order."}, "notes": ["The moments are spins alone, and a site's is that within a sphere whose radius is about 0.4 of its atom's shortest bond.", "The values with spin–orbit coupling rest on a further run, with no atom moved and the spins started along c. All the others leave it out. A small change in an actinide's spin doesn't show that the coupling matters little.", "A partly filled 5f shell has several states in r²SCAN, and a calculation can end in one that is up to 0.1 eV per atom above the lowest, with another gap and another ranking of the magnetic orders.", "The moments on plutonium are the spins alone, without the orbital moment, which opposes the spin and is usually as large or larger. The real moments on plutonium, and their order, may be quite different, or they may vanish.", "r²SCAN puts the filled 5f levels of plutonium too high and the empty ones too low, so the real gap may be much wider than r²SCAN's, as it was by 1.5 to 2 eV in our tests of three dioxides."], "caution": "Some of these results are doubtful; see the notes after them.", "values": {"magnetic_order": "ferromagnetic", "kind_of_order_is_decided_in_this_method": true, "net_moment_μB_per_formula_unit": 3.0, "magnetisation_T": 0.17, "site_moments_μB": {"Pu": 2.81}, "with_spin_orbit": {"sizes_of_spin_moments_μB": {"Pu": 2.61}, "net_spin_moment_μB_per_formula_unit": 2.84}, "without_it_on_the_same_k_points": {"sizes_of_spin_moments_μB": {"Pu": 2.81}, "net_spin_moment_μB_per_formula_unit": 3.0}, "list_of_orders": [{"order": "parallel spins", "energy_meV_per_magnetic_atom": 0}, {"order": "spins opposed in 1/3 of the Pu–Pu pairs at 5.12 Å and none at 9.22 Å", "energy_meV_per_magnetic_atom": 1.1}, {"order": "spins opposed in 2/3 of the Pu–Pu pairs at 5.12 Å and all at 9.22 Å", "energy_meV_per_magnetic_atom": 2.2}, {"order": "spins opposed in 2/3 of the Pu–Pu pairs at 5.12 Å and none at 9.22 Å", "energy_meV_per_magnetic_atom": 2.3}]}, "structure": {"cell": {"a": 5.117, "c": 9.217}, "sites": [["Cs", "1a", 0, 0, 0], ["Pu", "1b", 0, 0, 0.5], ["P", "2d", "1/3", "2/3", 0.2954], ["O", "2d", "1/3", "2/3", 0.1346], ["O", "6g", 0.0746, 0.3649, 0.36]], "relaxed_in": "r²SCAN", "starting_structure": "a calculated one from the Alexandria database"}, "ground_state": {"method": "r²SCAN", "program": "dft", "energy_above_hull_meV_per_atom": 38}, "notes_on_the_results": {"notes": ["By their coarse meshes of k-points, the list's energies can be several meV off.", "This is the lowest state found from six collinear starts. The list's distances and energies, per Pu, are from rougher runs with fewer k-points, on the structure relaxed from parallel spins. With the full k-points, and relaxed only where that promised a gain, the best other state of short period (spins opposed in 2/3 of the pairs at 5.12 Å and all at 9.22 Å) lies 2.4 meV per Pu higher. An order that turns over less often, as with two layers up and two down, or unevenly, as with one spin in four, lies closer to parallel spins, at +1.2 meV per Pu with the full k-points, but isn't counted as the best other state. The list leaves out further states, from +167 up."]}}